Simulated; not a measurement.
{"formula": "La3Ni2Sn2", "space_group": "Immm", "property": "relaxed structure and formation energy", "method": {"name": "r²SCAN", "program": "dft", "known_error": "On alloys and other crystals with few anions or none in our tests, it missed measured formation enthalpies by 0.05 eV per atom and volumes by 1.5% on average. Its competing phases and elements may have used any of our builds. Put on one zero, their energies agreed within 0.13 meV per atom in nine of ten, but about one magnetic run in fifty ended in another state."}, "notes": ["A learned potential took the relaxation's first steps, and DFT finished it. No distortion of lower symmetry was looked for, except any that an order of spins or orbitals brings, so the crystal may be unstable against one.", "The values with spin–orbit coupling rest on a further run, with no atom moved. All the others leave it out.", "The hull is built from a list of measured and predicted phases of these elements, in the same method. Most of those were relaxed by a learned potential and then loosely by DFT, which in a few left the potential's cell as it was.", "In our tests the cohesive energies of 22 transition metals missed by 0.4 eV per atom on average, and a compound carries its elements' errors in proportion.", "The states at the Fermi level are averaged over about 0.1 eV.", "A label such as La1 counts that element's sites, in the structure's order.", "The formation energy is relative to double hcp La, ferromagnetic fcc Ni and grey Sn.", "Our list of phases has no other structure of this formula, so none was compared.", "r²SCAN puts grey tin, the reference for Sn, about 0.1 eV per atom too far below white tin, the metal (against the real difference in Mehl et al., arXiv:2010.07168). So a metal's formation energy can be about 0.1 eV too high for each Sn atom, as our fit to measured intermetallics also finds, with a wide scatter. That changes its energy above the hull only where elemental Sn is a competing phase."], "values": {"formation_energy_eV_per_atom": -0.601, "energy_above_hull_meV_per_atom": 91, "cohesive_energy_eV_per_atom": 4.55, "band_gap_eV": 0.0, "states_at_fermi_level_per_eV_per_atom": 0.76, "unenhanced_sommerfeld_coefficient_mJ_per_K2_per_mol_of_atoms": 1.78, "density_g_per_cm3": 6.82, "volume_Å3_per_atom": 26.84, "magnetic_order": "none", "formation_energy_with_spin_orbit_eV_per_atom": -0.605, "band_gap_with_spin_orbit_eV": 0.0, "states_at_fermi_level_with_spin_orbit_per_eV_per_atom": 0.75, "dimensions_of_bonding": 3, "is_polar": false, "nearest_neighbours_Å": {"Ni–Ni": 2.35, "Ni–Sn": 2.65, "La–Ni": 2.98, "La–Sn": 3.27}, "neighbours": {"La1": "4 Sn at 3.38 Å, 8 Ni at 3.42 Å and 4 La at 3.87 Å", "La2": "2 Ni at 2.98 Å, 5 Sn (4 at 3.27 and 1 at 3.47 Å) and 2 La at 3.87 Å", "Ni": "1 Ni at 2.35 Å, 2 Sn at 2.65 Å and 6 La (2 at 2.98 and 4 at 3.42 Å)", "Sn": "2 Ni at 2.65 Å (119° apart) and 7 La (4 at 3.27, 2 at 3.38 and 1 at 3.47 Å)"}, "lowest_mixture_of_other_formulas": [{"formula": "La4Sn3", "space_group": "I-43d", "share_of_atoms": 0.63, "formation_energy_eV_per_atom": -0.931, "structure_is_by_analogy": true}, {"formula": "LaNi5", "space_group": "P6/mmm", "share_of_atoms": 0.335, "formation_energy_eV_per_atom": -0.235, "structure_is_from": "the Materials Project"}, {"formula": "La4Ni2Sn5", "space_group": "C2/m", "share_of_atoms": 0.034, "formation_energy_eV_per_atom": -0.776, "structure_is_by_analogy": true}], "energy_above_that_mixture_meV_per_atom": 91}, "structure": {"cell": {"a": 4.517, "b": 4.571, "c": 18.201}, "sites": [["La", "2a", 0, 0, 0], ["La", "4j", 0.5, 0, 0.3284], ["Ni", "4i", 0, 0, 0.4355], ["Sn", "4j", 0.5, 0, 0.138]], "relaxed_in": "r²SCAN", "before_relaxation": {"source": "a calculated one from the Alexandria database", "space_group": "Immm", "cell": {"a": 4.48, "b": 4.606, "c": 18.284}, "sites": [["La", "2a", 0, 0, 0], ["La", "4j", 0.5, 0, 0.3276], ["Ni", "4i", 0, 0, 0.4347], ["Sn", "4j", 0.5, 0, 0.1391]]}}, "notes_on_the_results": {"notes": ["No lower state came from starting with parallel or opposed spins."]}, "run_times": {"relaxation_and_ground_state": ["The learned potential PET-OMat, first guess at the structure, which DFT may not use (7 atoms): 8 s on 4 vCPUs (AMD EPYC).", "r²SCAN single point, 10 runs (7 atoms): from 10 s (160 k-points, light settings) to 25 s (160 k-points, spin-polarised, light settings) on 4 vCPUs (AMD EPYC), summing to 2.8 min.", "r²SCAN single point, 4 runs (14 atoms, spin-polarised, light settings): from 15 s to 21 s (both of those: 100 k-points) on 16 vCPUs (AMD EPYC), summing to 70 s.", "r²SCAN relaxation (7 atoms, 200 k-points, 5 steps): 16 s on 16 vCPUs (AMD EPYC).", "r²SCAN single point with band energies (7 atoms, 243 k-points, bands at 220 k-points): 9 s on 16 vCPUs (AMD EPYC).", "r²SCAN single point with density of states (7 atoms, 147 k-points, 1,176-point k-mesh for the density of states): 12 s on 16 vCPUs (AMD EPYC).", "r²SCAN+SOC single point with density of states (7 atoms, 147 k-points, 1,176-point k-mesh for the density of states): 49 s on 16 vCPUs (AMD EPYC).", "Together these used 53 vCPU-minutes."]}}